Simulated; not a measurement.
{"series": "Capture at the levels of Sr_Hf–Ti_Hf in monoclinic HfO₂", "what_changes": "the charge", "about": "These values are gathered from the members' own records, and the series may have further members that aren't given here. A pair of members is compared in the methods that have both. The methods disagree on it if two put it in opposite orders, each by more than any stated margin, and it's otherwise too close to tell if one is within that margin. Signs are counted likewise. A percentage is null where the mean size is within the margin. Agreement between methods doesn't show that they're right.", "quantities": [{"quantity": "the level above the valence band, in eV", "methods_and_checks": ["DFT, in supercells of 120 to 224 sites, with the screened hybrid HSE06, r²SCAN with 1/ε∞ of exact exchange (DD-r²SCAN), the middle-range hybrid HISS and plain r²SCAN. Each has its own band edges and its own curves, along the line between the two charges' minima. A small v is a vacancy. HSE06's levels passed their lab check, missing 55 measured ones, mostly in Si, Ge and GaN, by 0.13 eV on average (10% of the gap), while HISS's and r²SCAN's failed it. HSE06's differences within a host missed by 0.14 eV, nearly their own mean size, its only three in oxides were about 0.4 eV too shallow, and no gate oxide or silicon nitride was checked."], "members": [{"member": "(+1/0)", "note": "Its own record has further notes. It's outside the gap in r²SCAN.", "HSE06": 0.5, "DD-r²SCAN": 0.97, "r²SCAN": -0.08}, {"member": "(0/-1)", "note": "-1 is never the stable charge. Its own record has further notes.", "HSE06": 1.56, "DD-r²SCAN": 1.83, "HISS": 2.15, "r²SCAN": 0.54}, {"member": "(-1/-2)", "note": "-1 is never the stable charge.", "HSE06": 1.26, "DD-r²SCAN": 1.72, "HISS": 1.71, "r²SCAN": 0.62}, {"member": "(-2/-3)", "note": "Its own record has further notes.", "HSE06": 4.44, "DD-r²SCAN": 4.76, "HISS": 4.67, "r²SCAN": 3.95}], "agreement": {"margin": 0.03, "all methods": {"on_each_pair's_order": {"agree": 5}}, "DD-r²SCAN against HSE06": {"on_each_member's_sign": {"agree": 4, "disagree": 0}, "on_each_pair's_order": {"agree": 6, "disagree": 0}, "mean_difference": 0.38, "mean_absolute_difference_as_percent_of_the_mean_size": 19.6, "mean_absolute_difference_in_changes_between_members_as_percent_of_their_mean_size": 6.1}, "r²SCAN against HSE06": {"on_each_pair's_order": {"agree": 5}, "mean_difference": -0.683, "mean_absolute_difference_as_percent_of_the_mean_size": 35.2, "mean_absolute_difference_in_changes_between_members_as_percent_of_their_mean_size": 13.6}, "HISS against HSE06": {"on_each_member's_sign": {"disagree": 0}, "on_each_pair's_order": {"disagree": 0}, "mean_difference": 0.423, "mean_absolute_difference_as_percent_of_the_mean_size": 17.5, "mean_absolute_difference_in_changes_between_members_as_percent_of_their_mean_size": 11.3}}}, {"quantity": "the mean of the two charges' relaxation energies, in eV", "methods_and_checks": ["DFT, in supercells of 120 to 224 sites, with the screened hybrid HSE06, r²SCAN with 1/ε∞ of exact exchange (DD-r²SCAN), the middle-range hybrid HISS and plain r²SCAN. Each has its own band edges and its own curves, along the line between the two charges' minima. A small v is a vacancy. These missed their lab check: 20 in HSE06, mostly in GaN, were too large by 0.17 eV on average (53% of their mean), as an offset and not a factor, though changes within a host were good to 28%."], "members": [{"member": "(+1/0)", "note": "Its own record has further notes. HSE06's, DD-r²SCAN's and r²SCAN's rest on an extended curve.", "HSE06": 1.2, "DD-r²SCAN": 1.3}, {"member": "(0/-1)", "note": "-1 is never the stable charge. Its own record has further notes. HSE06's and DD-r²SCAN's rest on an extended curve. In r²SCAN the relaxation energy of Sr_Hf–Ti_Hf(0) is from a calculated point that the curves leave out, where the carrier has partly spread.", "HSE06": 2.91, "DD-r²SCAN": 3.04, "HISS": 3.03}, {"member": "(-1/-2)", "note": "-1 is never the stable charge. HSE06's and r²SCAN's rest on an extended curve.", "HSE06": 1.4, "HISS": 1.51, "r²SCAN": 1.16}, {"member": "(-2/-3)", "note": "Its own record has further notes. r²SCAN's rests on an extended curve.", "HSE06": 1.09, "HISS": 1.2, "r²SCAN": 0.94}]}, {"quantity": "the classical barrier to capturing an electron, in eV, where the level is in the gap and the curves give one under 2.5", "methods_and_checks": ["DFT, in supercells of 120 to 224 sites, with the screened hybrid HSE06, r²SCAN with 1/ε∞ of exact exchange (DD-r²SCAN), the middle-range hybrid HISS and plain r²SCAN. Each has its own band edges and its own curves, along the line between the two charges' minima. A small v is a vacancy. These missed their lab check: half of 16 in HSE06 were 0.12 to 2.3 eV where the measured activation energy is under 0.09, so a high one doesn't show that the real capture is slow."], "members": [{"member": "(+1/0)", "note": "Its own record has further notes. HSE06's rests on an extended curve."}, {"member": "(0/-1)", "note": "-1 is never the stable charge. Its own record has further notes. HSE06's is 0.0 to 0.2, by where the extension begins. r²SCAN's rests on an extended curve.", "r²SCAN": 0.04}, {"member": "(-1/-2)", "note": "-1 is never the stable charge."}, {"member": "(-2/-3)", "note": "Its own record has further notes. r²SCAN's rests on an extended curve.", "HSE06": 0.01, "r²SCAN": 0.02}]}, {"quantity": "the classical barrier to capturing a hole, in eV, where the level is in the gap and the curves give one under 2.5", "methods_and_checks": ["DFT, in supercells of 120 to 224 sites, with the screened hybrid HSE06, r²SCAN with 1/ε∞ of exact exchange (DD-r²SCAN), the middle-range hybrid HISS and plain r²SCAN. Each has its own band edges and its own curves, along the line between the two charges' minima. A small v is a vacancy. These missed their lab check: half of 16 in HSE06 were 0.12 to 2.3 eV where the measured activation energy is under 0.09, so a high one doesn't show that the real capture is slow."], "members": [{"member": "(+1/0)", "note": "Its own record has further notes. HSE06's and DD-r²SCAN's rest on an extended curve.", "HSE06": 0.08, "DD-r²SCAN": 0.01}, {"member": "(0/-1)", "note": "-1 is never the stable charge. Its own record has further notes. DD-r²SCAN's and r²SCAN's rest on an extended curve."}, {"member": "(-1/-2)", "note": "-1 is never the stable charge. HSE06's, DD-r²SCAN's, HISS's and r²SCAN's rest on an extended curve.", "HSE06": 0.0, "DD-r²SCAN": 0.05, "HISS": 0.02, "r²SCAN": 0.04}, {"member": "(-2/-3)", "note": "Its own record has further notes. HSE06's is over 2.5."}]}]}